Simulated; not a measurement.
{"formula": "RbLa2C6O6N6Cl", "space_group": "P6_3/m", "property": "band gap", "method": {"name": "HSE06, without phonons or spin–orbit coupling, but for the values that name the coupling", "program": "dft"}, "structure": {"cell": {"a": 6.788, "c": 14.672}, "sites": [["Rb", "2c", "1/3", "2/3", 0.25], ["La", "4f", "1/3", "2/3", 0.5517], ["C", "12i", 0.0456, 0.2131, 0.0958], ["O", "12i", 0.0807, 0.4158, 0.0834], ["N", "12i", 0.0465, 0.2214, 0.5991], ["Cl", "2d", "2/3", "1/3", 0.25]], "relaxed_in": "r²SCAN", "starting_structure": "a calculated one from the Materials Project"}, "values": {"band_gap_eV": 5.95, "gap_type": "indirect", "valence_top_at": "Γ", "conduction_bottom_at": "H", "least_direct_gap_eV": 6.05, "least_direct_gap_at": "Γ", "band_gap_with_spin_orbit_eV": 5.93}, "ground_state": {"method": "r²SCAN", "program": "dft", "energy_above_hull_meV_per_atom": 11, "band_gap_eV": 4.84, "magnetic_order": "none"}, "notes_on_the_results": {"notes": ["The gap with spin–orbit coupling is HSE06's, less the 0.02 eV that the coupling takes from the gap in r²SCAN on this structure."], "on_the_method": {"known_error": "In our tests on crystals other than halides to which it gave 4 to 6 eV, HSE06 missed 14 measured band gaps by 0.4 eV on average, nearly always too narrow, and 28 edges of absorption by as much, either way."}}, "run_times": {"this_property": ["HSE06 single point with band energies (44 atoms, 18 k-points, bands at 3 k-points): 57 s on 16 vCPUs (AMD EPYC).", "r²SCAN+SOC single point with band energies (44 atoms, 32 k-points, with a search for the band edges over many further k-points): 37 s on 16 vCPUs (AMD EPYC).", "Together these used 25 vCPU-minutes.", "Of these, the runs added for a study of the band edges with spin–orbit coupling (methods run: r²SCAN+SOC) used 9.9 vCPU-minutes.", "A calculation may also rest on runs that weren't added for it."]}}